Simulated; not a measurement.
{"property": "capture of carriers at a defect's level", "host": "monoclinic HfO₂", "formula": "HfO2", "space_group": "P2_1/c", "defect": "Ba on a site of Hf next to C on a site of O", "symbol": "Ba_Hf–C_O", "level": "(+2/+1)", "lies_on": "site 2 of O's 2 kinds (3 Hf at a mean 2.08 Å in the crystal)", "series": ["Capture at the levels of Ba_Hf–C_O in monoclinic HfO₂", "Capture at the (+2/+1) level of Ba_Hf in monoclinic HfO₂, alone and with a neighbouring defect", "Capture at the (+2/+1) level of C_O in monoclinic HfO₂, alone and with a neighbouring defect"], "method": "Every value is calculated by DFT, and not measured, in our plane-wave PAW DFT code. Each is under its method's name: the screened hybrid HSE06; DD-r²SCAN, which is r²SCAN with a share of 1/ε∞ = 0.22 of unscreened exact exchange; the middle-range hybrid HISS; or plain r²SCAN, whose gap is too narrow. The cell has 144 sites, on r²SCAN's lattice, with one mean-value k-point and smooth cutoffs centred on 510 eV (HSE06 and HISS) and 540 eV (DD-r²SCAN and r²SCAN). Each charge's start came from a search of many sites, shapes and spins in r²SCAN and HSE06, on an earlier build. HSE06 relaxed those starts. To find two states that a downhill path joins, one charge's structure is then given the other charge and relaxed. Each method relaxed both states at those spins, and followed each along the line through the minima, with closed shells kept unpolarised. Lower electronic states were searched for at both minima's structures, and not at the other points. The points take a looser SCF tolerance than the default, which moved a test's energy by under 0.2 meV. Where the carrier leaves its orbital on the defect, the difference of the two curves is extended as a straight line. Levels have Kumagai and Oba's correction (Phys. Rev. B 89, 195205), and count from that method's own band edges. The ions beyond the cell are added, as a second vibration that a point charge displaces, to the relaxation energies, Huang–Rhys factors, light, barriers and cross-sections. Cross-sections follow Alkauskas, Yan and Van de Walle (Phys. Rev. B 90, 075202), on each method's anharmonic curves. All take HSE06's electron–phonon coupling with the bands within 26 meV of the edge, uncorrected for the cell's charge, and a point charge's Sommerfeld factor at HSE06's harmonic mean mass. That analysis is by our own code. There is no spin–orbit coupling, dispersion term, vibrational entropy or narrowing of the gap by vibrations.", "lab_check": {"result": "This kind missed most of the marks that were set before it was compared with measurements. Only its levels passed. The figures are HSE06's, mostly for Si, Ge and GaN, and no gate oxide or silicon nitride was checked.", "levels": "Passed in HSE06 and DD-r²SCAN, and missed in the other two. 55 of 57 were found, and missed by 0.13 eV on average (10% of the gap), and by up to 0.67. DD-r²SCAN's missed by 0.13, HISS's by 0.18 and r²SCAN's by 0.28. Differences within a host missed by 0.14 eV, which is 90% of their mean size, though those over 0.2 eV had the right sign in 93% of pairs. The only three in oxides (Ga₂O₃ and ZnO) were all about 0.4 eV too shallow (34 to 71% of their depth). HSE06's gaps of GaN and AlN are 8% too narrow, and the other hybrids' 5 to 16% too wide. Oxides' gaps may be further off.", "relaxation_energies": "Missed. 20 were too large by 0.17 eV on average (53% of the measured mean), as an offset and not a factor, and the other hybrids' were larger still. In GaN about 0.07 eV of that comes from how the measured ones are defined. Changes within a host were good to 28%, and those over 0.1 eV had the right sign in 96% of pairs. Ten phonon energies were 37% too low, largely as they leave out the ions beyond the cell.", "light": "Missed. All 16 energies were too low, by 0.45 eV on average (17%; DD-r²SCAN's missed by 12% and HISS's by 11%) and by up to 1.3 in ZnO, though changes over 0.2 eV within a host all had the right sign. Ten widths in GaN were within 11% on average, but their order was unreliable.", "cross_sections": "Missed badly. 30 of 44 got a value. The 16 that release under three times their relaxation energy were off by a median factor of 10, and by up to 10⁵. The other 14 were off by a median factor of about 6,000, and by up to 10¹⁰ or more, nearly all too low, as were all 7 at attractive centres.", "barriers": "Missed. The cross-sections' own had a value for only 11, which missed by 0.02 eV on average, or as much as their size. Of the 16 classical barriers on the curves, 8 were under 0.1 eV, and the rest were 0.12 to 2.3 eV. So a high barrier or a small cross-section here doesn't show that the real capture is slow."}, "known_error": "A random sample, of 69 levels of 25 defects, was repeated in HSE06 in a cell about twice as large, at one k-point. In gaps over 2 eV the levels moved by 0.3% of the gap on average, the relaxation energies by 1.5% of their mean and the barriers by 5% of theirs. In narrower gaps those were 1.3%, 7% and 27%, the last mostly in a few cases. Cross-sections typically moved under twofold, but at worst by over 10⁵ (in Ge). By the later, fuller set of those repeats, about one in nine distances between the minima, and one in seven Huang–Rhys factors, moved by 10% or more. Searching 26 crossings in all coordinates changed their barriers by about 20% of their mean, and lowered 5 by over 0.1 eV. In a small cell, VASP's HSE06 repeated 172 sums of the two relaxation energies to 0.3% of their mean in the wider gaps, and to 0.5% in the narrower. In one more it ended in another electronic state, and was 55% higher. A barrier that rests on an extended curve is rough. Searching 61 defects again, with three times the random moves, found a lower state at 7 of their 183 stable charges (4%).", "definitions": "Q is the mass-weighted distance along the straight line from the higher charge's minimum (x = 0) to the lower's (x = 1). A charge's relaxation energy is its energy at the other's structure above its own minimum. Its phonon energy is from the cell's curvature along Q about that minimum, and its Huang–Rhys factor counts the phonons in its relaxation. A barrier on the curves is the least classical energy at which the two states meet, with the carrier at its band's edge. Tunnelling or a crossing off the line can make a real activation energy far lower, and a repulsive centre's field adds to it. Marcus's is (released − λ)²/4λ, for the mean relaxation energy λ, where the two are within twofold. A capture is inverted if it releases more than the final charge's relaxation energy. Light's energies are vertical ones, between the level and that band's edge. They're given where they lie in the gap and both charges keep the carrier on the defect, and don't show that it glows. A width is at half height, for a Gaussian. It takes one vibration along the line for all those in the cell, and so is narrower than they would give wherever soft and stiff ones both take part. A cross-section is for direct capture by many phonons alone, into one final structure, and is the coefficient over √(3kT/m), with the density-of-states mass. It leaves out capture through excited or hydrogen-like states, other vibrations, Auger capture and light, so a real one can be far larger. The carrier is taken to be in its band, though many oxides trap holes by themselves. A host's atom between the sites, with an empty site beside it, has sometimes just swung aside by about 1 Å, with its bonds whole. A small v is a vacancy.", "notes_with_values_in_HSE06_unless_they_name_another_method": ["In this host HSE06 traps a hole with no defect, about 0.11 eV from its band's edge. So a defect binds one only by as much as its level is deeper than that.", "Some of these results are doubtful; see the notes after them."], "band_gap_eV": {"HSE06": 5.72, "DD-r²SCAN": 6.58, "HISS": 6.58, "r²SCAN": 4.59}, "level_above_valence_band_eV": {"HSE06": 3.29, "DD-r²SCAN": 3.64, "HISS": 3.82, "r²SCAN": 2.44}, "distance_between_the_minima_u½Å": {"HSE06": 2.78, "DD-r²SCAN": 2.74, "HISS": 2.73, "r²SCAN": 2.72}, "longest_move_of_an_atom_Å": {"HSE06": 0.19, "DD-r²SCAN": 0.19, "HISS": 0.2, "r²SCAN": 0.18}, "part_of_each_relaxation_energy_from_ions_beyond_the_cell_eV": 0.28, "states": [{"charge": 2, "net_spin_μB": 0, "structure_in_HSE06": "One C lies between the sites, with 2 O at 1.29 to 1.32 Å and 2 Hf at 2.39 to 2.65 Å. One Ba lies 0.54 Å from a 7-fold site of Hf, with 8 O at 2.33 to 3.18 Å. A 3-fold site of O is empty, 2.15 Å from the C and 1.55 Å from the Ba. Those two atoms are 3.20 Å apart.", "relaxation_energy_eV": {"HSE06": 1.56, "DD-r²SCAN": 1.61, "HISS": 1.66, "r²SCAN": 1.45}, "phonon_energy_meV": {"HSE06": 36, "DD-r²SCAN": 38, "HISS": 38, "r²SCAN": 36}, "Huang_Rhys_factor": {"HSE06": 39.0, "DD-r²SCAN": 39.0, "HISS": 39.0, "r²SCAN": 36.0}}, {"charge": 1, "net_spin_μB": 1, "structure_in_HSE06": "One C lies between the sites, with 2 O at 1.39 to 1.41 Å and 2 Hf at 2.37 to 2.45 Å. One Ba lies 0.54 Å from a 7-fold site of Hf, with 8 O at 2.35 to 3.34 Å. A 3-fold site of O is empty, 2.10 Å from the C and 1.55 Å from the Ba. Those two atoms are 3.09 Å apart.", "relaxation_energy_eV": {"HSE06": 1.33, "DD-r²SCAN": 1.41, "HISS": 1.45, "r²SCAN": 1.26}, "phonon_energy_meV": {"HSE06": 37, "DD-r²SCAN": 38, "HISS": 39, "r²SCAN": 36}, "Huang_Rhys_factor": {"HSE06": 32.0, "DD-r²SCAN": 33.0, "HISS": 34.0, "r²SCAN": 31.0}}], "electron_capture": {"reaction": "Ba_Hf–C_O(+2) + e⁻ → Ba_Hf–C_O(+1)", "centre": "attractive", "energy_released_eV": {"HSE06": 2.43, "DD-r²SCAN": 2.94, "HISS": 2.75, "r²SCAN": 2.15}, "barrier_rests_on_an_extended_curve_in": "HSE06", "Marcus's_barrier_eV": {"HSE06": 0.17, "DD-r²SCAN": 0.34, "HISS": 0.23, "r²SCAN": 0.12}, "emitted_light_eV": {"HSE06": 1.1, "DD-r²SCAN": 1.53, "HISS": 1.3, "r²SCAN": 0.89}, "its_width_at_0_K_eV": {"HSE06": 0.52, "DD-r²SCAN": 0.55, "HISS": 0.56, "r²SCAN": 0.51}, "absorbed_light_that_frees_the_carrier_eV": {"HSE06": 3.98, "DD-r²SCAN": 4.55, "HISS": 4.41, "r²SCAN": 3.6}, "doubts_on_the_cross_section": "With the coupling at Ba_Hf–C_O(+2) instead, HSE06 gives 3.5e-19 cm². An attractive centre often captures much faster through its hydrogen-like states.", "direct_multiphonon_cross_section_at_300_K_cm²": {"HSE06": 2.9e-17, "DD-r²SCAN": 8.3e-20, "HISS": 4.3e-18, "r²SCAN": 3e-16}, "its_range_among_the_hybrids_in_decades": 2.5, "in_HSE06": {"coupling_eV_per_u½Å": 0.012, "coupling_taken_at": "Ba_Hf–C_O(+1)", "Sommerfeld_factor_at_300_K": 21.0, "coefficient_at_300_K_cm³_per_s": 2.7e-10, "cross_section_cm²": {"150 K": 1.7e-17, "450 K": 6.7e-17}, "its_activation_energy_near_300_K_eV": 0.04}}, "hole_capture": {"reaction": "Ba_Hf–C_O(+1) + h⁺ → Ba_Hf–C_O(+2)", "centre": "repulsive", "energy_released_eV": {"HSE06": 3.29, "DD-r²SCAN": 3.64, "HISS": 3.82, "r²SCAN": 2.44}, "Marcus's_barrier_eV": {"HSE06": 0.59, "DD-r²SCAN": 0.75, "HISS": 0.83, "r²SCAN": 0.21}, "emitted_light_eV": {"HSE06": 1.74, "DD-r²SCAN": 2.03, "HISS": 2.16, "r²SCAN": 0.98}, "its_width_at_0_K_eV": {"HSE06": 0.63, "DD-r²SCAN": 0.65, "HISS": 0.67, "r²SCAN": 0.6}, "absorbed_light_that_frees_the_carrier_eV": {"HSE06": 4.62, "DD-r²SCAN": 5.05, "HISS": 5.27, "r²SCAN": 3.7}, "no_cross_section": "No usable electron–phonon coupling was obtained."}, "agreement_between_methods": {"the_level_lies": {"in the gap's upper half": "HSE06, DD-r²SCAN, HISS and r²SCAN"}, "the_lower_barrier_on_the_curves_is": {"the electron's": "HSE06 and HISS", "the hole's": "DD-r²SCAN and r²SCAN"}, "the_electron's_capture_is": {"inverted": "HSE06, DD-r²SCAN, HISS and r²SCAN"}, "the_hole's_capture_is": {"inverted": "HSE06, DD-r²SCAN, HISS and r²SCAN"}, "range_of_λ_among_the_hybrids_as_percent_of_its_mean": 8}, "atoms_in_HSE06": {"orbital_that_takes_the_carrier": "By Löwdin's projections at x = 0.5 and one k-point, which can make like atoms differ, it has 53% on C1 (mostly p), 11% on O1 (mostly p) and 8% on O2 (mostly p), and 1% on the half of the atoms that is furthest from the defect.", "bonds_and_near_distances_that_change_most_Å_from_+2_to_+1": ["Hf5–O1 2.642 → 2.398", "Hf3–C1 2.649 → 2.450", "O1–Ba1 3.183 → 3.341", "O2–Hf4 2.360 → 2.228", "Hf3–O1 2.354 → 2.242", "O1–C1 1.287 → 1.393"], "columns": "atom | place at x = 0, in Å from the defect's middle | move to x = 1, in Å | moments at x = 0 and 1, in μB | Bader charges likewise", "nearest_atoms": ["C1 | 0.32 -1.46 0.90 | -0.11 0.06 -0.03 | 0.00 0.49 | 1.19 0.52", "Ba1 | -0.81 1.12 -0.64 | -0.02 -0.01 0.02 | 0.00 0.03 | 1.56 1.55", "O1 | 0.12 -0.63 1.86 | 0.02 -0.03 0.19 | 0.00 0.12 | -1.35 -1.32", "O2 | -0.27 -2.61 1.16 | 0.04 -0.10 0.04 | 0.00 0.10 | -1.35 -1.31", "Hf1 | 1.73 -1.36 -1.03 | -0.03 -0.01 0.05 | 0.00 0.04 | 2.70 2.70", "O3 | 2.57 -0.07 0.57 | 0.02 -0.01 0.02 | 0.00 0.01 | -1.43 -1.43", "O4 | -0.06 3.25 -1.24 | 0.00 -0.01 0.00 | 0.00 0.00 | -1.34 -1.34", "O5 | -2.07 -0.25 -2.12 | -0.01 -0.01 0.00 | 0.00 0.00 | -1.38 -1.38", "O6 | 0.75 -0.32 -2.56 | -0.01 0.00 0.02 | 0.00 0.00 | -1.39 -1.40", "Hf2 | 1.38 1.24 1.81 | -0.02 -0.05 0.02 | 0.00 0.01 | 2.69 2.70", "O7 | 2.40 -2.71 0.44 | 0.03 -0.02 0.00 | 0.00 0.02 | -1.39 -1.40", "O8 | -0.02 -2.42 -1.41 | 0.03 -0.05 -0.02 | 0.00 0.01 | -1.35 -1.35", "O9 | -0.41 1.96 1.73 | 0.00 0.01 0.00 | 0.00 0.00 | -1.34 -1.34", "O10 | -2.50 -0.29 0.71 | -0.05 0.03 0.00 | 0.00 0.02 | -1.38 -1.38", "Hf3 | -2.00 -1.62 2.17 | 0.10 0.03 -0.06 | 0.00 0.07 | 2.72 2.72", "Hf4 | 1.33 -4.26 1.67 | -0.02 0.02 -0.01 | 0.00 0.02 | 2.75 2.76", "Hf5 | 0.82 -1.24 4.33 | -0.01 0.01 -0.05 | 0.00 0.01 | 2.77 2.77"]}, "curves_in_HSE06": {"columns": "x | Q in u½Å | the cell's energy in eV above its own minimum, of Ba_Hf–C_O(+2) | of Ba_Hf–C_O(+1). Brackets mark a point that the curve leaves out, as one charge's electrons are changing their state there or before it, and a dash one that wasn't obtained.", "points": ["-1.58 | -4.38 | 2.584 | –", "-1.13 | -3.13 | 1.382 | (3.578)", "-0.72 | -2.00 | 0.585 | (2.573)", "-0.34 | -0.93 | 0.132 | 1.718", "0.00 | 0.00 | 0.000 | 1.048", "0.25 | 0.69 | 0.077 | 0.622", "0.50 | 1.39 | 0.312 | 0.289", "0.75 | 2.08 | 0.710 | 0.075", "1.00 | 2.78 | 1.271 | 0.000", "1.34 | 3.73 | 2.301 | 0.151", "1.68 | 4.67 | 3.572 | 0.608", "2.03 | 5.63 | 5.057 | 1.405", "2.39 | 6.62 | (6.604) | 2.604"]}, "host_crystal": {"primitive_cell_Å": ["5.1136 0.0000 -0.0068", "0.0000 5.1816 0.0000", "-0.8647 0.0000 5.2237"], "supercell_matrix": [[-1, 2, -1], [1, 2, 1], [2, -1, -1]], "nearest_image_Å": 12.4, "means_over_directions_in_r²SCAN": {"optical_permittivity": 4.55, "static_permittivity": 17.6, "mean_longitudinal_optical_phonon_meV": 83}, "masses_of_one_band_and_valley_in_HSE06": {"electron": {"density_of_states": 1.6, "harmonic_mean": 1.3}, "hole": {"density_of_states": 3.1, "harmonic_mean": 2.7}}}, "notes_on_the_results": {"notes_with_values_in_HSE06_unless_they_name_another_method": ["In Ba_Hf–C_O(+2), C has left its site.", "In Ba_Hf–C_O(+1), C has left its site.", "Ba_Hf–C_O(+1) is never the lowest charge if another defect of the same atoms counts at -2 (a negative U), by at least 0.05 eV: +2 and -2 are equal at 3.24 eV from the valence band's edge, though their lowest states and its own aren't all on one kind of site."]}, "run_times": ["HSE06 relaxation and search for lower electronic states in our DFT code, 3 runs (144 atoms): 34 to 42 s each on one H100.", "HSE06 in our DFT code: both charges' relaxations, the points of both curves, and the searches for lower electronic states (144 atoms): 235 s on one H100.", "HSE06 relaxation of the perfect supercell, and band edges in the primitive cell, in our DFT code (144 atoms): 19 s on one H200.", "HSE06 electron–phonon couplings with the band edges in our DFT code (144 atoms): 153 s on one H100.", "DD-r²SCAN in our DFT code: both charges' relaxations, the points of both curves, and the searches for lower electronic states (144 atoms): 296 s on one H100.", "DD-r²SCAN relaxation of the perfect supercell, and band edges in the primitive cell, in our DFT code (144 atoms): 17 s on one H200.", "HISS in our DFT code: both charges' relaxations, the points of both curves, and the searches for lower electronic states (144 atoms): 355 s on one H100.", "HISS relaxation of the perfect supercell, and band edges in the primitive cell, in our DFT code (144 atoms): 49 s on one H200.", "r²SCAN in our DFT code: both charges' relaxations, the points of both curves, and the searches for lower electronic states (144 atoms): 1,455 s on 32 vCPUs (Intel Xeon 6975P-C).", "r²SCAN relaxation of the perfect supercell, and band edges in the primitive cell, in our DFT code (144 atoms): 20 s on 32 vCPUs (AMD EPYC)."]}